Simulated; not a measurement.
{"formula": "KRuBr6", "space_group": "F-43m", "property": "relaxed structure and formation energy", "method": {"name": "r²SCAN+rVV10", "program": "dft"}, "notes": ["A learned potential took the relaxation's first steps, and DFT finished it. No distortion of lower symmetry was looked for, except any that an order of spins or orbitals brings, so the crystal may be unstable against one.", "The hull is built from a list of measured and predicted phases of these elements, in the same method. Most of those were relaxed by a learned potential and then loosely by DFT, which in a few left the potential's cell as it was.", "In our tests the cohesive energies of 22 transition metals missed by 0.4 eV per atom on average, and a compound carries its elements' errors in proportion.", "The formation energy is relative to bcc K, hcp Ru and solid Br₂.", "Our list of phases has no other structure of this formula, so none was compared.", "Its gap is called direct or indirect in the zone of the magnetic cell, which is twice as large as the crystal's primitive cell and folds its bands.", "Without a U, the gap in r²SCAN+rVV10 of a compound with moments on an open d shell can be several times too narrow.", "The calculation leaves out spin–orbit coupling, which is strong on Ru, and can change or remove the moments, and with them the order and any gap.", "r²SCAN+rVV10 can choose the wrong magnetic order, or give one to a crystal that really has none."], "values": {"formation_energy_eV_per_atom": -0.691, "energy_above_hull_meV_per_atom": 49, "cohesive_energy_eV_per_atom": 2.75, "band_gap_eV": 0.05, "gap_is_direct": true, "least_direct_gap_eV": 0.05, "density_g_per_cm3": 3.94, "volume_Å3_per_atom": 32.66, "magnetic_order": "antiferromagnetic", "kind_of_order_is_decided_in_this_method": true, "net_moment_μB_per_formula_unit": 0.0, "dimensions_of_bonding": 3, "is_polar": false, "nearest_neighbours_Å": {"Ru–Br": 2.47, "K–Br": 3.59}, "neighbours": {"K": "12 Br at 3.59 Å [KBr₁₂ cuboctahedron]", "Ru": "6 Br at 2.47 Å [RuBr₆ octahedron]", "Br": "1 Ru at 2.47 Å and 2 K at 3.59 Å"}, "lowest_mixture_of_other_formulas": [{"formula": "K2RuBr6", "space_group": "I4/mmm", "share_of_atoms": 0.562, "formation_energy_eV_per_atom": -1.124, "structure_is_by_analogy": true}, {"formula": "RuBr4", "space_group": "Pbca", "share_of_atoms": 0.312, "formation_energy_eV_per_atom": -0.344, "structure_is_by_analogy": true}, {"formula": "Br2", "share_of_atoms": 0.125}], "energy_above_that_mixture_meV_per_atom": 49}, "structure": {"cell": {"a": 10.148}, "sites": [["K", "4a", 0, 0, 0], ["Ru", "4c", 0.25, 0.25, 0.25], ["Br", "24g", 0.007, 0.25, 0.25]], "relaxed_in": "r²SCAN+rVV10", "before_relaxation": {"source": "a calculated one, made by putting other elements into a structure from the Materials Project or the Crystallography Open Database and relaxing it with the learned potential PET-OMat", "space_group": "F-43m", "cell": {"a": 10.509}, "sites": [["K", "4a", 0, 0, 0], ["Ru", "4c", 0.25, 0.25, 0.25], ["Br", "24g", 0.0138, 0.25, 0.25]]}}, "notes_on_the_results": {"on_the_method": {"known_error": "On compounds with a large volume per atom in our tests, it missed measured formation enthalpies by 0.06 eV per atom and volumes by 1.7% on average. Its competing phases and elements may have used any of our builds. Put on one zero, their energies agreed within 0.13 meV per atom in nine of ten, but about one magnetic run in fifty ended in another state."}}, "run_times": {"relaxation_and_ground_state": ["r²SCAN+rVV10 single point, 7 runs: from 10 s (8 atoms, 4×4×4 k-mesh, light settings) to 19 s (16 atoms, 32 k-points, spin-polarised, light settings) on 4 vCPUs (Intel Xeon), summing to 1.8 min.", "r²SCAN+rVV10 single point (16 atoms, 245 k-points, spin-polarised): 31 s on 16 vCPUs (Intel Xeon).", "r²SCAN+rVV10 relaxation (8 atoms, 6×6×6 k-mesh, spin-polarised, 4 steps): 12 s on 16 vCPUs (Intel Xeon).", "r²SCAN+rVV10 single point with band energies, 2 runs (16 atoms, 245 k-points, spin-polarised): 39 s (bands at 13 k-points) and 57 s (bands at 67 k-points) on 16 vCPUs (Intel Xeon).", "Together these used 44 vCPU-minutes."]}}